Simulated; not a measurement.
{"kind": "a ferroelectric domain wall's energy and its barrier to moving", "material": "ZrO₂", "phase": "the polar orthorhombic phase (Pca2₁), with its long axis a, its polar and spacer layers of oxygen stacked along b, and its polar axis c. Its non-polar parent is taken as the cubic fluorite", "condition": "a bulk crystal strained across its polar axis, by 0% along a and +3% along b, with c relaxed, as in a film", "wall": "180° wall on (010), with the tetragonal pattern reversed and the polar layers shifted by half a cell", "domains": "B is A under the operation (−a,−b,−c) about a cation's site of the cubic fluorite. The tetragonal pattern is the oxygen columns' alternating shift along a.", "route": "As the wall moves, each oxygen stays within its own tetrahedron of cations.", "method": "Plane-wave PAW DFT at 0 K, with no applied field and no zero-point energy, in our DFT code, whose builds are named with the runs below. The main method is r²SCAN+rVV10, on whose forces the structures were relaxed. The periodic cell has 132 sites and two walls, and is 57 Å long. Its first two vectors are the single domain's, and its third was free, under that domain's own stress, so that the energies are enthalpies. The two domains were joined at a plane and relaxed. After a first, narrower search, the learned potential PET-MAD relaxed 180 shaken or shifted copies of one wall, in 2 rounds that each began from the lowest form so far. DFT relaxed 4 forms, that of the first search included, each with the second wall made an image of the first, and the wall's energy is half of the cell's excess. A form was barred if it changed the middle of a domain, moved the wall, left over 11.5 Å with no polar row, had a monoclinic layer or reversed the polarisation more than once. The step is a climbing elastic band of 17 images, on which one wall moves by 5.21 Å to its next like place, everywhere at once. PET-MAD relaxed 12 starting paths, and DFT 2 of them, with steps that the potential proposed. For those starts and steps, a rough term for long-range electric fields was added to the potential. r²SCAN and PBEsol each relaxed the main method's form again, on its own relaxed crystal's lattice, and its band too if that form lasted. The values in LDA and HSE06 are single points on the main method's structures, stretched to each one's own lattice, which tend to agree better than separate relaxations would. Our DFT code's energies are on a 4×4×1 k-mesh through Γ, where the relaxations had it shifted, at a cutoff of 540 eV (510 in HSE06). Its search for lower electronic states was on for each of those points, which were closed shells, without spin. A real wall moves far more easily, by small nuclei and with the help of heat.", "numerical_checks": "In a few early wurtzites and PbTiO₃, VASP's wall energies and barriers on the same structures lay within 3% of these. In 19 walls a search three times as wide changed no energy by over 0.1%, and lowered no barrier by over 3.4 mJ/m² (7%). In short cells of 17 wurtzites and PbTiO₃ the RPA's wall energies lay 3 to 14% over r²SCAN's, and its barriers within 9%. In AgI, CuI and CuBr its energies were 25 to 290% higher, and its barriers up to 41%. In nine fluorites its energies lay within 3%, but for the Pbca wall's, which were about 10 mJ/m² (35 to 71%) lower, and its barriers were up to 54% higher. In longer cells GaN's values moved by under 1%, and the energy and barrier of PbTiO₃'s 90° wall by 1.5 and 11%.", "series": ["The 180° wall on (010), with the tetragonal pattern reversed and the polar layers shifted by half a cell, moving so that each oxygen stays within its own tetrahedron of cations, in bulk ZrO₂ that is strained across its polar axis, changing the strain along b"], "lab_check": "No measured wall energy, barrier or binding energy was found for HfO₂ or ZrO₂, so these values are unchecked. Of the first twelve 180° walls calculated in Hf₀.₅Zr₀.₅O₂, the main method's lowest is the one that is locally Pbca, which is the one that has been imaged (PMC8814215). That is a weak test, since earlier calculations agree. A preprint's line scans find more La at two of HfO₂'s walls than in the domains (arXiv:2603.15041), and our mark, set beforehand, was that La paired with a vacancy binds by over 0.05 eV at more than half of the walls. It does so at four of the six that were calculated, one of them by only 0.07 eV, and the other two give no binding, since the vacancy hops. That too is weak, as it tests only a sign, and our rule for telling a hop was settled after those runs.", "doubts": ["A step of this wall has several routes, often within about a tenth of each other, which the methods rank differently. All follow the main method's here, so another's own barrier can be lower, the LDA's perhaps by a third."], "barrier_to_one_step_mJ_per_m2": {"r²SCAN+rVV10": 342.9, "r²SCAN": 315.2, "PBEsol": 328.7, "LDA": 386.9, "HSE06": 303.9}, "frame": "The wall lies in the xy plane, with the domain A above it and B below, and a step moves it upwards, so that B grows. From the non-polar parent, A's cations are shifted against its anions towards +x, and B's towards −x, and at a 90° wall both towards +z as well. A row is a line of atoms along x.", "in_r²SCAN+rVV10": {"single_domain": {"lattice_Å": {"a": 5.271, "b": 5.212, "c": 5.033}, "tensile_stress_GPa": {"a": 2.9, "b": 10.5, "c": 0.0}, "change_of_polarisation_as_the_wall_passes_by_Berry_phases_µC_per_cm2": 97.5}, "expansion_across_the_wall_pm": 2, "offset_of_A's_cation_lattice_from_B's_along_x_and_y_pm": [-12, 0], "form": "The wall has split in two. The polarisation reverses across one spacer layer, as in the antipolar phase (Pbca), and the extra layer lies within one domain, between polar layers of the same sign.", "rows_across_the_wall": {"columns": "element, height above the wall (Å), shift along x (Å) from the middle of its four cations in the cubic parent", "rows": ["O -6.6 0.012", "O -6.6 0.012", "O -4.0 0.575", "O -4.0 0.587", "O -1.4 0.013", "O -1.4 -0.017", "O 1.2 -0.549", "O 1.2 -0.511", "O 3.8 -0.007", "O 3.8 -0.087", "O 6.4 -0.134", "O 6.4 -0.016", "O 9.0 -0.448", "O 9.0 -0.474"]}, "bonds_and_charges": {"about": "An ion's neighbours are the counter-ions within 1.27 times the mean of its three shortest bonds.", "in_a_domain": {"Zr": {"ions_by_number_of_neighbours": {"7": 4}, "shortest_mean_longest_bond_Å": [2.062, 2.175, 2.284], "least_and_most_Bader_charge": [2.69, 2.69]}, "O": {"least_and_most_Bader_charge": [-1.35, -1.34]}}, "within_2.9_Å_of_the_wall": {"Zr": {"ions_by_number_of_neighbours": {"7": 6}, "shortest_mean_longest_bond_Å": [2.05, 2.175, 2.353], "least_and_most_Bader_charge": [2.69, 2.69]}, "O": {"least_and_most_Bader_charge": [-1.36, -1.33]}}, "the_same_at_the_top_of_the_step": {"O": {"least_and_most_Bader_charge": [-1.37, -1.32]}, "Zr": {"ions_by_number_of_neighbours": {"6": 2, "7": 2}, "shortest_mean_longest_bond_Å": [2.018, 2.16, 2.436], "least_and_most_Bader_charge": [2.69, 2.71]}}}, "step": {"wall's_area_in_the_cell_Å2": 26.5, "images'_energies_meV": [0, 82, 182, 219, 228, 241, 393, 568, 472, 443, 500, 568, 393, 264, 199, 181, 164, 68, -1], "share_of_the_step's_dipole_by_formal_charges": [0.0, -0.02, -0.07, -0.11, -0.02, 0.04, 0.05, 0.17, 0.37, 0.5, 0.62, 0.79, 0.91, 0.92, 0.89, 0.9, 0.94, 0.98, 1.0], "furthest_move": "O, by 1.68 Å", "order": "The cell's 2 moving rows go partly out of step."}}, "in_r²SCAN": {"lattice_Å": {"a": 5.286, "b": 5.224, "c": 5.048}, "tensile_stress_GPa": {"a": 2.6, "b": 10.4, "c": 0.0}, "change_of_polarisation_as_the_wall_passes_by_Berry_phases_µC_per_cm2": 92.8}, "in_PBEsol": {"lattice_Å": {"a": 5.256, "b": 5.202, "c": 5.019}, "tensile_stress_GPa": {"a": 2.8, "b": 10.1, "c": 0.0}, "change_of_polarisation_as_the_wall_passes_by_Berry_phases_µC_per_cm2": 99.2}, "band_edges": {"about": "On the k-mesh, with the potentials lined up in the middles of the domains.", "r²SCAN+rVV10": {"gap_of_a_single_domain_eV": 4.309, "gap_of_the_cell_with_walls_eV": 4.121, "shifts_of_its_valence_and_conduction_edges_eV": [0.06, -0.13]}, "HSE06": {"gap_of_a_single_domain_eV": 5.442, "gap_of_the_cell_with_walls_eV": 5.238, "shifts_of_its_valence_and_conduction_edges_eV": [0.06, -0.14]}}, "structure_in_r²SCAN+rVV10": {"about": "The atoms within 5.5 Å of the plane where the domains were joined, in Å.", "cell": [[5.033, 0.0, 0.0], [0.0, 5.271, 0.0], [-0.004, 0.001, 57.375]], "atoms": ["Zr 0.045 -0.166 -5.340", "Zr 2.561 2.785 -5.340", "O 1.860 1.940 -3.583", "O 4.377 0.680 -3.582", "O 1.872 4.575 -4.334", "O 4.389 3.317 -4.334", "Zr 0.009 2.462 -2.572", "Zr 2.526 0.158 -2.572", "O 1.277 1.267 -1.167", "O 3.793 1.353 -1.167", "O 1.247 4.000 -1.552", "O 3.763 3.892 -1.552", "Zr 0.002 -0.165 -0.147", "Zr 2.518 2.785 -0.147", "O 0.669 0.710 1.584", "O 3.186 1.912 1.584", "O 0.707 3.350 0.896", "O 3.223 4.542 0.896", "Zr -0.083 2.511 2.608", "Zr 2.434 0.110 2.608", "O 1.217 1.545 3.963", "O 3.733 1.076 3.963", "O 1.136 4.167 3.751", "O 3.653 3.726 3.751", "Zr 0.014 -0.021 5.156", "Zr 2.530 2.643 5.157"]}, "run_times": ["r²SCAN+rVV10 relaxation of the unit cell in our DFT code, with starts or steps proposed by the learned potential PET-MAD, and its Berry phases, 2 runs (12 atoms): 42 to 62 s each on 8 vCPUs (AMD EPYC).", "r²SCAN+rVV10 relaxations and elastic bands of a clean wall in our DFT code, with starts or steps proposed by the learned potential PET-MAD and a rough term for long-range fields (132 atoms): 18,669 s on 16 vCPUs (Intel Xeon).", "search for a wall's forms by the learned potential PET-MAD, with a rough term for long-range fields, 2 runs (132 atoms): 433 to 789 s each on 16 vCPUs (Intel Xeon).", "r²SCAN+rVV10 relaxation of a clean wall in our DFT code, with starts or steps proposed by the learned potential PET-MAD, 5 runs (132 atoms): 190 to 447 s each on 16 vCPUs (AMD EPYC, Intel Xeon).", "search for a wall's paths by the learned potential PET-MAD, with a rough term for long-range fields (132 atoms): 1,047 s on 16 vCPUs (Intel Xeon).", "r²SCAN+rVV10 elastic band of a clean wall in our DFT code, with starts or steps proposed by the learned potential PET-MAD and a rough term for long-range fields, 4 runs (132 atoms): 2,262 to 4,710 s each on 16 vCPUs (Intel Xeon).", "r²SCAN+rVV10 single points in our DFT code, with a search for lower electronic states (132 atoms): 1,014 s on 16 vCPUs (Intel Xeon).", "LDA relaxation of the unit cell in our DFT code, with starts or steps proposed by the learned potential PET-MAD, and its Berry phases, 2 runs (12 atoms): 42 to 99 s each on 8 vCPUs (AMD EPYC, AMD EPYC 9755).", "LDA single points in our DFT code, with a search for lower electronic states (132 atoms): 1,059 s on 16 vCPUs (Intel Xeon).", "HSE06 relaxation of the unit cell in our DFT code, with starts or steps proposed by the learned potential PET-MAD, 2 runs (12 atoms): 51 to 73 s each on 8 vCPUs (AMD EPYC).", "HSE06 single points in our DFT code, with a search for lower electronic states (132 atoms): 124 s on one H100.", "r²SCAN relaxation of the unit cell in our DFT code, with starts or steps proposed by the learned potential PET-MAD, and its Berry phases, 2 runs (12 atoms): 49 to 106 s each on 8 vCPUs (AMD EPYC, Intel Xeon).", "r²SCAN relaxations and elastic bands of a clean wall in our DFT code, with starts or steps proposed by the learned potential PET-MAD and a rough term for long-range fields (132 atoms): 6,634 s on 16 vCPUs (AMD EPYC).", "r²SCAN relaxation of a clean wall in our DFT code, with starts or steps proposed by the learned potential PET-MAD, 2 runs (132 atoms): 111 to 139 s each on 16 vCPUs (AMD EPYC).", "r²SCAN elastic band of a clean wall in our DFT code, with starts or steps proposed by the learned potential PET-MAD and a rough term for long-range fields, 2 runs (132 atoms): 1,221 to 2,370 s each on 16 vCPUs (AMD EPYC).", "r²SCAN single points in our DFT code, with a search for lower electronic states (132 atoms): 574 s on 16 vCPUs (AMD EPYC).", "PBEsol relaxation of the unit cell in our DFT code, with starts or steps proposed by the learned potential PET-MAD, and its Berry phases, 2 runs (12 atoms): 51 to 66 s each on 8 vCPUs (AMD EPYC).", "PBEsol relaxations and elastic bands of a clean wall in our DFT code, with starts or steps proposed by the learned potential PET-MAD and a rough term for long-range fields (132 atoms): 7,370 s on 16 vCPUs (Intel Xeon).", "PBEsol relaxation of a clean wall in our DFT code, with starts or steps proposed by the learned potential PET-MAD, 2 runs (132 atoms): 166 to 189 s each on 16 vCPUs (Intel Xeon).", "PBEsol elastic band of a clean wall in our DFT code, with starts or steps proposed by the learned potential PET-MAD and a rough term for long-range fields (132 atoms): 3,142 s on 16 vCPUs (Intel Xeon).", "PBEsol single points in our DFT code, with a search for lower electronic states (132 atoms): 341 s on 16 vCPUs (Intel Xeon)."]}